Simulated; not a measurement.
{"material": "amorphous Ge₃₅As₂₄Te₂₈Se₁₃", "family": "infrared chalcogenide glasses", "design": {"base": "Ge", "second": "Se", "second_percent": 13, "third": "Te", "third_percent": 28, "fourth": "As", "fourth_percent": 24}, "nominal_atomic_percent": {"As": 24.0, "Ge": 35.0, "Se": 13.0, "Te": 28.0}, "method": "One cell of this glass, which learned potentials quenched from the melt and DFT then relaxed. One cell's values scatter about the glass's. The melts were cooled under a load, which was chosen to bring six trial glasses near their measured densities. So fast a quench leaves more disorder than a real glass has, and the composition may really crystallise or unmix. VASP then calculated the cells in r²SCAN+rVV10 at one k-point, without spin. A cell counts as relaxed if no force is over 0.15 eV/Å. A learned potential proposes how the ions follow a strain or a field, and directions in which it slides are pinned. That can leave one cell's modulus a fifth too high. The moduli are Voigt's averages, an upper bound. Neighbours are counted within 0.4 Å of the sum of their covalent radii but not across four-membered rings, and their means are over the atoms. The mean bond length averages each kind of bond's median. The formation energy is from the elements' crystals and molecules, whose runs had their own cutoff and k-meshes, with no correction. The electrons' responses are plain r²SCAN's. The spectrum is of independent electrons on a finer mesh, with the empty bands raised by HSE06's shift. Tauc's line is fitted where α is 100,000 to 400,000 per cm. The index is at 1550 nm, from that spectrum alone. The index leaves out the defects' absorption, below the Tauc gap or under 0.25 eV in r²SCAN. A nearly gapless cell's index can be a fifth from the others'.", "check_against_measurements": {"summary": "Against measurements on chalcogenide films and glasses, this method's mean error, and its root-mean-square error in a change, were: density 3% low and 4% (32 cases, and 1 with no value); Young's modulus 14% low and 20% (32 cases); index 7% high and 11% (18 cases); dielectric constant κ 4% high and 24% (8 cases, and 2 with no value); Tauc gap 22% low and 29% (27 cases). Over amorphous materials of all sorts, they were 1% high and 2% for 50 bond lengths, and 1% high and 13% for 53 coordination numbers. Between like materials the Tauc gap did no better than predicting no change. There were too few cases to judge dielectric constant κ. No formation energy or thermal conductivity was compared.", "properties": {"density": {"bar": "met", "least_change_taken_as_resolved": "10%"}, "Young's modulus": {"bar": "missed, with an error in a change of 20%, against a bar of 13% and 44% for predicting no change", "least_change_taken_as_resolved": "22%"}, "refractive index": {"bar": "missed, with an error in a change of 11%, against a bar of 3.5% and 22% for predicting no change", "least_change_taken_as_resolved": "13%"}, "mean bond length": {"bar": "missed, with an error in a change of 2.7% among films, against a bar of 2% and 22% for predicting no change", "least_change_taken_as_resolved": "4%"}, "mean coordination number": {"bar": "missed, with an error in a change of 13% (15% among films), against a bar of 10% and 69% for predicting no change", "least_change_taken_as_resolved": "17%"}}, "failed": {"Tauc gap, between like materials": "an error in a change of 29%, against a bar of 9% and 24% for predicting no change"}}, "atoms_in_the_cell": {"As": 24, "Ge": 35, "Se": 13, "Te": 28}, "density_g_per_cm3": 5.045, "youngs_modulus_gpa": 28.141, "mean_coordination": 2.92, "mean_bond_length_angstrom": 2.539, "formation_energy_ev_per_atom": 0.028, "bulk_modulus_gpa": 20.925, "shear_modulus_gpa": 11.028, "failures": [], "structure_from_the_learned_potential": {"cubic_cell_side_angstrom": 14.356, "positions_angstrom": {"As": [[13.57, 9.008, 3.022], [11.893, 1.551, 10.596], [6.24, 2.535, 0.849], [8.251, 2.187, 4.963], [0.098, 6.057, 13.249], [4.136, 13.965, 0.139], [0.167, 5.113, 7.189], [1.612, 8.271, 2.979], [5.475, 10.834, 7.447], [3.354, 5.441, 5.567], [4.485, 14.151, 9.381], [4.701, 1.77, 13.418], [6.268, 10.035, 3.864], [7.469, 10.77, 5.939], [11.824, 2.267, 6.843], [5.396, 2.708, 7.493], [6.363, 13.042, 8.271], [10.818, 3.439, 11.691], [2.152, 0.012, 1.562], [10.279, 13.109, 8.044], [12.895, 8.01, 13.546], [3.246, 3.084, 6.321], [2.285, 2.367, 2.259], [12.577, 7.697, 4.919]], "Ge": [[12.603, 0.795, 3.245], [10.536, 1.14, 8.59], [14.092, 12.871, 10.758], [13.807, 1.334, 5.538], [5.395, 10.169, 13.217], [12.758, 7.286, 1.496], [10.7, 14.242, 11.924], [0.193, 0.744, 0.058], [2.425, 14.13, 7.846], [0.448, 12.182, 4.575], [2.765, 2.965, 14.293], [6.072, 14.169, 1.813], [6.442, 5.104, 0.234], [10.401, 8.944, 4.744], [10.031, 12.3, 10.398], [2.101, 9.023, 0.637], [1.712, 3.435, 8.223], [12.923, 11.519, 5.998], [4.347, 9.967, 10.977], [8.964, 8.226, 13.54], [8.946, 8.437, 2.796], [4.69, 2.536, 2.789], [12.28, 4.441, 7.946], [8.761, 2.841, 2.505], [10.195, 3.596, 5.55], [2.289, 7.192, 13.325], [7.508, 12.007, 10.319], [5.107, 4.662, 8.981], [3.298, 12.153, 10.246], [11.173, 10.608, 11.95], [10.485, 6.564, 2.136], [5.17, 4.54, 4.163], [8.551, 3.212, 10.643], [13.498, 9.213, 6.57], [2.037, 10.237, 4.441]], "Se": [[8.541, 2.415, 8.414], [10.458, 5.585, 6.854], [13.131, 2.161, 1.342], [12.68, 12.938, 7.889], [0.745, 1.292, 8.72], [6.553, 8.107, 13.702], [5.439, 0.638, 4.013], [0.071, 5.55, 1.255], [0.918, 2.466, 12.872], [3.978, 10.495, 0.798], [1.631, 11.966, 8.483], [7.633, 1.252, 11.668], [6.758, 4.012, 5.949]], "Te": [[9.96, 0.439, 3.112], [3.623, 5.433, 0.416], [6.918, 12.248, 12.895], [6.967, 5.298, 10.722], [1.924, 12.78, 12.306], [9.617, 5.742, 14.159], [8.614, 8.501, 6.646], [13.513, 12.8, 2.417], [14.329, 10.169, 14.007], [1.703, 8.828, 6.63], [6.596, 9.515, 9.647], [12.054, 5.307, 10.382], [4.235, 11.642, 4.521], [7.345, 11.848, 2.24], [12.201, 8.673, 8.695], [12.759, 13.283, 13.296], [2.092, 14.17, 5.161], [6.7, 6.048, 2.789], [0.164, 3.876, 4.891], [10.73, 11.527, 4.681], [3.066, 7.691, 10.848], [9.7, 8.546, 11.112], [13.593, 10.002, 10.768], [11.124, 4.169, 3.132], [10.237, 9.785, 0.834], [2.996, 4.087, 10.39], [9.142, 0.96, 13.733], [4.773, 6.725, 7.395]]}}, "structure_relaxed_by_dft": {"cubic_cell_side_angstrom": 14.33, "positions_angstrom": {"As": [[13.517, 9.118, 2.994], [11.765, 1.373, 10.615], [6.356, 2.711, 0.897], [8.284, 2.207, 5.042], [0.1, 5.98, 13.31], [4.258, 14.172, 14.271], [0.231, 5.084, 7.277], [1.58, 8.338, 2.941], [5.344, 10.77, 7.325], [3.394, 5.401, 5.65], [4.374, 14.088, 9.479], [4.831, 2.071, 13.38], [6.23, 9.966, 3.809], [7.423, 10.757, 5.891], [11.799, 2.293, 6.835], [5.422, 2.619, 7.614], [6.16, 13.016, 8.153], [10.749, 3.235, 11.812], [2.476, 0.06, 1.576], [10.173, 13.072, 7.929], [12.857, 7.962, 13.473], [3.292, 3.034, 6.398], [2.432, 2.367, 2.328], [12.543, 7.705, 4.821]], "Ge": [[12.566, 0.899, 3.109], [10.466, 1.126, 8.539], [13.764, 12.86, 10.877], [13.753, 1.307, 5.514], [5.351, 10.1, 13.156], [12.693, 7.363, 1.48], [10.467, 14.029, 11.86], [0.456, 0.712, 14.297], [2.348, 14.049, 7.949], [0.536, 12.258, 4.656], [2.913, 3.168, 0.065], [6.261, 14.133, 1.688], [6.546, 5.26, 0.434], [10.372, 8.971, 4.635], [9.872, 12.175, 10.24], [2.066, 9.091, 0.583], [1.729, 3.358, 8.29], [12.89, 11.531, 5.944], [4.211, 9.899, 10.982], [8.905, 8.146, 13.427], [8.861, 8.497, 2.678], [4.831, 2.531, 2.836], [12.301, 4.409, 8.02], [8.806, 2.855, 2.586], [10.175, 3.709, 5.616], [2.262, 7.184, 13.352], [7.374, 11.894, 10.132], [5.179, 4.6, 9.072], [3.126, 12.117, 10.388], [11.01, 10.477, 11.841], [10.441, 6.571, 2.148], [5.226, 4.527, 4.214], [8.492, 3.115, 10.704], [13.449, 9.195, 6.517], [2.039, 10.265, 4.437]], "Se": [[8.586, 2.578, 8.398], [10.535, 5.679, 6.953], [13.252, 2.148, 1.184], [12.576, 12.924, 7.862], [0.663, 1.263, 8.765], [6.48, 8.053, 13.743], [5.668, 0.585, 3.942], [0.016, 5.588, 1.358], [1.088, 2.72, 12.955], [3.965, 10.555, 0.735], [1.559, 11.893, 8.553], [7.444, 1.094, 11.402], [6.793, 3.914, 6.01]], "Te": [[9.975, 0.394, 2.475], [3.722, 5.659, 0.617], [6.896, 12.12, 12.714], [6.955, 5.23, 10.908], [1.713, 12.883, 12.41], [9.692, 5.681, 14.094], [8.623, 8.526, 6.601], [13.749, 12.929, 2.424], [14.268, 10.156, 13.851], [1.683, 8.757, 6.579], [6.443, 9.421, 9.548], [12.08, 5.077, 10.513], [4.277, 11.656, 4.499], [7.308, 11.689, 2.101], [12.1, 8.66, 8.619], [12.419, 13.047, 13.29], [2.254, 14.198, 5.302], [6.816, 6.141, 3.032], [0.21, 3.877, 4.964], [10.775, 11.546, 4.465], [2.908, 7.647, 10.829], [9.517, 8.406, 10.94], [13.514, 9.989, 10.691], [11.19, 4.19, 3.201], [10.224, 9.778, 0.683], [3.091, 3.939, 10.45], [8.869, 0.83, 13.61], [4.878, 6.645, 7.436]]}}, "run_times": ["melt and quench on a learned NEP in LAMMPS, and an anneal on PET-MAD-S 1.6, 6 runs (100 atoms): 743 to 1,207 s each on 4 vCPUs (AMD EPYC, Intel Xeon).", "r²SCAN+rVV10 relaxation in VASP, 6 runs (100 atoms): 544 to 1,119 s each on 16 vCPUs (AMD EPYC).", "r²SCAN response to a field in VASP, 4 runs (100 atoms): 2,649 to 3,803 s each on 16 vCPUs (AMD EPYC, Intel Xeon).", "r²SCAN+rVV10 force constants in VASP, 4 runs (100 atoms): 630 to 893 s each on 16 vCPUs (AMD EPYC, Intel Xeon).", "r²SCAN+rVV10 elastic constants in VASP, 6 runs (100 atoms): 703 to 1,506 s each on 16 vCPUs (AMD EPYC, Intel Xeon).", "HSE06 levels in VASP, 4 runs (100 atoms): 219 to 943 s each on 16 vCPUs (AMD EPYC, Intel Xeon).", "r²SCAN optical spectrum in VASP, 4 runs (100 atoms): 552 to 947 s each on 16 vCPUs (AMD EPYC, Intel Xeon)."]}